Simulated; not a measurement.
{"formula": "PdF4", "space_group": "Fdd2", "property": "band gap under pressure", "method": {"name": "r²SCAN, from cells of slightly less and more volume with the shape and atoms relaxed, at 0 K", "program": "dft", "known_error": "In our tests of r²SCAN on nine mostly stiff crystals without moments, the gap's dE/d ln V was on average 1.0 eV from the measured one and its dE/dP 7 meV per GPa, though a soft crystal's error per GPa can be many times that."}, "notes": ["The remaining notes are on the crystal's structure and ground state.", "In our tests on compounds of Rh, Ir, Pd, Pt or Au with oxygen or a halogen, the gap in r²SCAN was typically 30 to 50% narrower than HSE06's, which may itself be too wide."], "caution": "Some of these results are doubtful; see the notes after them.", "values": {"gap_slope_with_pressure_meV_per_GPa": 7.5, "gap_slope_with_log_volume_eV": -0.25, "least_direct_gap_slope_with_log_volume_eV": -0.49, "hydrostatic_bulk_modulus_GPa": 33.2}, "structure": {"cell": {"a": 9.159, "b": 9.426, "c": 5.793}, "sites": [["Pd", "8a", 0, 0, 0], ["F", "16b", 0.1132, 0.0894, 0.7807], ["F", "16b", 0.1144, 0.0915, 0.2589]], "relaxed_in": "r²SCAN", "starting_structure": "a calculated one from the Materials Project"}, "ground_state": {"method": "r²SCAN", "program": "dft", "energy_above_hull_meV_per_atom": 0, "band_gap_eV": 1.29, "magnetic_order": "none"}, "notes_on_the_results": {"notes": ["With 2% less and more volume (steps of 0.02 in ln V), and the shape and atoms relaxed, the pressure changes by +0.71 and −0.62 GPa, which is a bulk modulus of 33.2 GPa. Each 1% of volume changes a by 0.23%, b by −0.06% and c by 0.82%.", "The r²SCAN gap changes by +5 meV when squeezed and by −5 meV when stretched, so dE/d ln V is −0.25 eV and dE/dP is 7.5 meV per GPa.", "The least direct gap changes by +10 meV when squeezed and by −10 meV when stretched, so its dE/d ln V is −0.49 eV and its dE/dP is 14.7 meV per GPa.", "A slope of under 1 eV in the volume is within the method's error, so even its sign is unsure.", "The remaining notes are on the crystal's structure and ground state.", "The crystal's relaxation began in space group Cc with 10 atoms in the primitive cell, and ended within 0.03 Å of the higher symmetry of space group Fdd2."]}, "run_times": {"this_property": ["r²SCAN relaxation in a fixed cell, 8 runs (10 atoms, 7×7×7 k-mesh): from 8 s (1 step) to 17 s (6 steps) on 16 vCPUs (AMD EPYC), summing to 91 s.", "r²SCAN single point with band energies, 3 runs (10 atoms, 72 k-points, bands at 66 k-points): 15 to 19 s each on 4 vCPUs (AMD EPYC), summing to 49 s.", "Together these used 28 vCPU-minutes."]}}